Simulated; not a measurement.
{"formula": "Sr2ZrO4", "space_group": "Pbam", "property": "point defect", "of": {"defect": "Al on Zr's site"}, "method": {"name": "HSE06 supercell at one k-point, with the atoms held where r²SCAN left them after a search in PBEsol, and corrected for its size", "program": "VASP 6.6.1, with our DFT code for the band gap and the permittivities, and pydefect 0.10.1 for the correction"}, "notes": ["Charges from +1 to −1 were calculated, in a supercell of 84 atoms whose images lie 11.8 Å apart. There, at one mean-value k-point, away from Γ, VASP relaxed twelve defect structures with PBEsol, and then, with r²SCAN, the best at each charge that the defect held. A relaxation stops, often at its first step in the second functional, once it is predicted to gain under 4 meV more in the first or 8 meV in the second, and that gain is counted. One that runs out of steps may have up to 50 meV left. The size correction (after Kumagai and Oba) uses a static permittivity of 12 to 50 by axis.", "This Al has no valence electron left to give once the defect's charge is −1, so at +1 the further holes are on the host's atoms. Only the nearest neighbours are listed, so longer bonds may be left out.", "The remaining notes are on the crystal's structure and ground state.", "The gap in r²SCAN is typically 20 to 30% too narrow, by our tests."], "caution": "Some of these results are doubtful; see the notes after them.", "structure": {"cell": {"a": 6.052, "b": 10.252, "c": 3.381}, "sites": [["Sr", "4g", 0.0669, 0.3204, 0], ["Zr", "2b", 0, 0, 0.5], ["O", "4g", 0.2146, 0.0458, 0], ["O", "4h", 0.1322, 0.8139, 0.5]], "relaxed_in": "r²SCAN", "starting_structure": "a calculated one from the Open Quantum Materials Database"}, "values": {"host_band_gap_eV": 5.11, "stable_charges": [1, -1], "transition_levels": [{"charges": "+1/-1", "above_valence_band_eV": 1.13, "below_conduction_band_eV": 3.98}]}, "ground_state": {"method": "r²SCAN", "program": "our DFT code", "energy_above_hull_meV_per_atom": 30, "magnetic_order": "none"}, "notes_on_the_results": {"notes": ["VASP then ran HSE06 on three of the defect's structures and on the perfect cell, with the atoms held. Those are the states that were stable in r²SCAN or might become so, and the hybrid hasn't tested any other charge. The valence-band top is the perfect cell's highest level, moved by r²SCAN's step from its k-point to the true top, and the gap of 5.1 eV is HSE06's by our DFT code.", "As the Fermi level rises through the gap, the defect's charge goes from +1 to −1. (+1/−1) lies 1.13 eV above the valence-band top and 3.98 eV below the conduction-band bottom. It takes more than one electron at once (negative U), and there the charge 0 lies 0.31 eV higher.", "Counting from the valence-band top, the study from r²SCAN's energies, in the same gap, has (+1/−1) at 1.03 eV.", "At a charge of −1, it has 4 O at 1.79 to 1.85 Å, where Zr had 6 O at 2.07 to 2.18 Å (of which 2 O are now 3.17 Å away), and lies 0.6 Å off the site. At a charge of +1, it has 5 O at 1.77 to 1.96 Å, where Zr had 6 O at 2.07 to 2.18 Å (of which 1 O is now 3.34 Å away), and lies 0.6 Å off the site, and one O atom has moved 1.0 Å towards the defect's site, and two O have formed a bond of 1.55 Å.", "At a charge of +1, HSE06 leaves a force of 0.8 eV/Å, net of any in the perfect cell, on an atom, so that state might gain up to some tenths of an eV by relaxing.", "HSE06 often makes so wide a gap too narrow, by a few tenths of an eV or, in the widest, by over 2 eV, so levels may lie further from one edge or both than is given, and one just inside the true gap may be missed.", "The remaining notes are on the crystal's structure and ground state.", "Another structure of this formula, one built by analogy in space group P4_2/ncm, lies 15 meV per atom below the crystal."], "on_the_method": {"known_error": "Only two deep acceptors' levels were checked, which were 0.06 and 0.13 eV deeper than measured."}}, "run_times": {"this_property": ["Our DFT code, r²SCAN single point (14 atoms, 48 k-points): 11 s on 4 vCPUs (AMD EPYC).", "Our DFT code, HSE06 single point with band energies (14 atoms, 30 k-points, bands at 3 k-points): 43 s on 16 vCPUs (AMD EPYC).", "Our DFT code, r²SCAN single point with band energies (14 atoms, 135 k-points, bands at 4 k-points): 17 s on 4 vCPUs (AMD EPYC).", "Our DFT code, r²SCAN DFPT Γ-point phonons, permittivity and Born charges with their ground state (14 atoms, 48 k-points, further k-points of its own for the field's response): 21 s on 16 vCPUs (AMD EPYC).", "pydefect, finite-size charge corrections, 12 runs: 2 to 4 s each on 4 vCPUs, summing to 30 s.", "Its runs, timed or not, include those on the perfect crystal, and the semilocal search for the defect's structures."]}}